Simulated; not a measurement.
{"formula": "MgFeF4", "space_group": "C2/c", "property": "Bader charges", "method": {"name": "r²SCAN+U (U = 2.5 eV on Fe), with Bader's analysis of the density", "program": "our DFT code", "known_error": "In our tests on over 100 crystals, our DFT code's and VASP's mean charges of an element differed by 0.01 e in the median, and by about 0.3 e at most, in perchlorates, where our DFT code's match a calculation with all the electrons."}, "notes": ["A Bader charge is not an oxidation state: in a salt it's usually smaller, and in an alloy it also counts how the atoms share the space.", "Our own script averages the atoms' charges, and gives any maximum of the density on a bond between two like atoms of a non-metal or metalloid to those atoms.", "The remaining notes are on the crystal's structure and ground state.", "In our tests on five chlorides and bromides, the gap in r²SCAN with a U was up to 1.5 eV too narrow. We have tested no fluoride, whose gap may be several eV too narrow.", "r²SCAN+U can choose the wrong magnetic order, or give one to a crystal that really has none."], "caution": "The crystal's structure or ground state is in some doubt; see the notes after the results.", "structure": {"cell": {"a": 6.861, "b": 10.843, "c": 4.915, "beta": 132.74}, "sites": [["Mg", "4e", 0, 0.0867, 0.25], ["Fe", "4e", 0, 0.654, 0.25], ["F", "8f", 0.1842, 0.2032, 0.1834], ["F", "8f", 0.2337, 0.0432, 0.7853]], "relaxed_in": "r²SCAN+U (U = 2.5 eV on Fe)", "starting_structure": "a calculated one from the Alexandria database"}, "values": {"mean_charges_e": {"Mg": 1.8, "Fe": 1.62, "F": -0.85}, "mean_basin_volumes_Å3": {"Mg": 4.6, "Fe": 9.9, "F": 13.2}}, "ground_state": {"method": "r²SCAN+U", "program": "our DFT code", "energy_above_hull_meV_per_atom": 53, "magnetic_order": "antiferromagnetic", "kind_of_order_is_decided_in_this_method": false}, "notes_on_the_results": {"notes": ["The remaining notes are on the crystal's structure and ground state.", "The magnetic order is undecided, since the lowest states are too close to rank with confidence."]}, "run_times": {"this_property": ["Our DFT code, r²SCAN+U single point with Bader charges (24 atoms, 144 k-points, spin-polarised): 31 s on 16 vCPUs (AMD EPYC)."]}}